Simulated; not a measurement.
{"series": "Ti(CH3)Cl* → Ti(CH3)* + Cl*, on the clean faces of conductors", "what_changes": "the face", "about": "These values are gathered from the members' own records, and the series may have further members that aren't given here. A pair of members is compared in the methods that have both. The methods disagree on it if two put it in opposite orders, each by more than any stated margin, and it's otherwise too close to tell if one is within that margin. Signs are counted likewise. A percentage is null where the mean size is within the margin. Agreement between methods doesn't show that they're right.", "quantities": [{"quantity": "the reaction's energy, in eV", "methods_and_checks": ["Plane-wave PAW DFT. rev-vdW-DF2 made the structures and vibrations, from starts that learned potentials proposed, and r²SCAN+rVV10, optB88-vdW and RPBE are single points on those structures. optB88-vdW is close kin to rev-vdW-DF2, so their agreement shows little, and RPBE has no dispersion, so it binds large fragments too weakly. A star marks what is adsorbed. Each fragment is alone in its cell on a clean face, where a film that grows is crowded and rough. Energies are electronic, with no zero-point energy unless they say so. Against 9 binding energies of H, O and small molecules on Ru, Rh and Ir, derived from measurements, the mean absolute error was 0.33 eV (29% of the mean size) in rev-vdW-DF2, 0.49 (43%) in r²SCAN+rVV10, 0.33 (29%) in optB88-vdW and 0.29 (25%) in RPBE. In rev-vdW-DF2, all of them were too strong. RPBE's error is mostly that of NH₃ and two alkanes, which it binds too weakly or not at all. In rev-vdW-DF2, 7 differences between them of over 0.2 eV (0.61 on average) were 25% off, and 100% had the right sign. So rev-vdW-DF2 missed our pass mark (0.2 eV and 25%, with differences under 50% off and 85% right in sign). Trends between faces are barely tested. No measured case had a halogen, a precursor or a large ligand, or was on Mo or a compound. In all 26 whole reactions that were checked against tabulated enthalpies (of metal halides, carbonyls and RuO₄), all four methods put the way from the gaseous precursor to the film too far uphill, by a mean 1.6 to 1.9 eV a molecule (47% to 57% of the mean size). Their spread doesn't show this error, and how it's shared among the steps is unknown."], "members": [{"member": "Al₃Ti(110)", "rev-vdW-DF2": 0.88, "r²SCAN+rVV10": 0.77, "optB88-vdW": 0.87, "RPBE": 0.8}, {"member": "C49-TiSi₂(021)", "rev-vdW-DF2": 0.25, "r²SCAN+rVV10": 0.25, "optB88-vdW": 0.3, "RPBE": 0.34}, {"member": "C54-TiSi₂(111)", "rev-vdW-DF2": 0.59, "r²SCAN+rVV10": 0.61, "optB88-vdW": 0.64, "RPBE": 0.53}, {"member": "C54-TiSi₂(131)", "rev-vdW-DF2": 1.04, "r²SCAN+rVV10": 1.05, "optB88-vdW": 1.0, "RPBE": 0.96}, {"member": "TiN(100)", "rev-vdW-DF2": 1.56, "r²SCAN+rVV10": 1.52, "optB88-vdW": 1.54, "RPBE": 1.46}, {"member": "Ti₅Si₃(0001)", "note": "Ti(CH3)Cl* has no spin in r²SCAN+rVV10, which would make the slab a stronger magnet. Its energy includes rev-vdW-DF2's change with spin less the clean slab's, of -0.04 eV. Ti(CH3)Cl* had the program's warning on its electronic state: unconfirmed state. Ti(CH3)* has no spin in r²SCAN+rVV10, which would make the slab a stronger magnet. Its energy includes rev-vdW-DF2's change with spin less the clean slab's, of -0.05 eV. Ti(CH3)* had the program's warning on its electronic state: changed order, unconfirmed state. Cl* has no spin in r²SCAN+rVV10, which would make the slab a stronger magnet. Its energy includes rev-vdW-DF2's change with spin less the clean slab's, of -0.03 eV. Cl* had the program's warning on its electronic state: unconfirmed state.", "rev-vdW-DF2": -0.43, "r²SCAN+rVV10": -0.42, "optB88-vdW": -0.39, "RPBE": -0.29}, {"member": "γ-TiAl(110)", "note": "Ti(CH3)Cl* has a moment, but r²SCAN+rVV10 would make the whole slab a magnet. So that method ran without spin, and its energy includes rev-vdW-DF2's change with spin, of -0.01 eV. Ti(CH3)Cl* has a moment in RPBE that differs from rev-vdW-DF2's by over 2 μB, so that energy may include the slab's own magnetism. Ti(CH3)* has a moment, but r²SCAN+rVV10 would make the whole slab a magnet. So that method ran without spin, and its energy includes rev-vdW-DF2's change with spin, of -0.01 eV. Ti(CH3)* has a moment in RPBE that differs from rev-vdW-DF2's by over 2 μB, so that energy may include the slab's own magnetism.", "rev-vdW-DF2": 0.91, "r²SCAN+rVV10": 1.05, "optB88-vdW": 0.92, "RPBE": 0.93}], "agreement": {"margin": 0.05, "all methods but RPBE": {"on_each_member's_sign": {"agree": 7, "disagree": 0}, "on_each_pair's_order": {"agree": 19, "disagree": 0, "too_close_to_tell": 2}}, "all methods": {"on_each_member's_sign": {"agree": 7, "disagree": 0}, "on_each_pair's_order": {"agree": 19, "disagree": 0, "too_close_to_tell": 2}}, "r²SCAN+rVV10 against rev-vdW-DF2": {"on_each_member's_sign": {"agree": 7, "disagree": 0}, "on_each_pair's_order": {"agree": 19, "disagree": 0, "too_close_to_tell": 2}, "mean_difference": 0.00429, "mean_absolute_difference_as_percent_of_the_mean_size": 5.8, "mean_absolute_difference_in_changes_between_members_as_percent_of_their_mean_size": 11.2}, "optB88-vdW against rev-vdW-DF2": {"on_each_member's_sign": {"agree": 7, "disagree": 0}, "on_each_pair's_order": {"agree": 20, "disagree": 0, "too_close_to_tell": 1}, "mean_difference": 0.0114, "mean_absolute_difference_as_percent_of_the_mean_size": 3.9, "mean_absolute_difference_in_changes_between_members_as_percent_of_their_mean_size": 5.8}, "RPBE against rev-vdW-DF2": {"on_each_member's_sign": {"agree": 7, "disagree": 0}, "on_each_pair's_order": {"agree": 19, "disagree": 0, "too_close_to_tell": 2}, "mean_difference": -0.01, "mean_absolute_difference_as_percent_of_the_mean_size": 10.1, "mean_absolute_difference_in_changes_between_members_as_percent_of_their_mean_size": 14.7}}}, {"quantity": "the barrier, as the rise from the reactants to the highest of them, the top and the products, in eV", "methods_and_checks": ["Plane-wave PAW DFT. rev-vdW-DF2 made the structures and vibrations, from starts that learned potentials proposed, and r²SCAN+rVV10, optB88-vdW and RPBE are single points on those structures. optB88-vdW is close kin to rev-vdW-DF2, so their agreement shows little, and RPBE has no dispersion, so it binds large fragments too weakly. A star marks what is adsorbed. Each fragment is alone in its cell on a clean face, where a film that grows is crowded and rough. Energies are electronic, with no zero-point energy unless they say so. Against 15 barriers of small molecules on Ru, Rh, Ir and NiAl, derived from measurements (three are those of functionals that match molecular beams, one of them RPBE), the mean absolute error was 0.41 eV (46% of the mean size) in rev-vdW-DF2, 0.50 (55%) in r²SCAN+rVV10, 0.35 (39%) in optB88-vdW and 0.16 (18%) in RPBE. On average rev-vdW-DF2 put the 7 from the gas 0.56 eV (77%) too low, the 5 splittings on the surface 0.29 eV (31%) too low and the 3 recombinations 0.28 eV (22%) too high. In rev-vdW-DF2, 29 differences between them of over 0.2 eV (0.87 on average) were 58% off, and 86% had the right sign. So rev-vdW-DF2 missed our pass mark (0.2 eV and 25%, with differences under 50% off and 85% right in sign). RPBE met it. Trends between faces are barely tested. No measured case had a halogen, a precursor or a large ligand, or was on Mo or a silicide. In all 26 whole reactions that were checked against tabulated enthalpies (of metal halides, carbonyls and RuO₄), all four methods put the way from the gaseous precursor to the film too far uphill, by a mean 1.6 to 1.9 eV a molecule (47% to 57% of the mean size). Their spread doesn't show this error, and how it's shared among the steps is unknown."], "members": [{"member": "Al₃Ti(110)", "note": "The top had the program's warning on its electronic state: unconfirmed state.", "r²SCAN+rVV10": 1.02, "RPBE": 1.01}, {"member": "C49-TiSi₂(021)", "rev-vdW-DF2": 0.86, "r²SCAN+rVV10": 0.8, "optB88-vdW": 0.81, "RPBE": 0.59}, {"member": "C54-TiSi₂(111)", "rev-vdW-DF2": 0.76, "r²SCAN+rVV10": 0.85, "optB88-vdW": 0.8, "RPBE": 0.78}, {"member": "C54-TiSi₂(131)", "rev-vdW-DF2": 1.32, "r²SCAN+rVV10": 1.46, "optB88-vdW": 1.29, "RPBE": 1.29}, {"member": "TiN(100)", "rev-vdW-DF2": 1.56, "r²SCAN+rVV10": 1.63, "optB88-vdW": 1.54, "RPBE": 1.51}, {"member": "Ti₅Si₃(0001)", "note": "Ti(CH3)Cl* has no spin in r²SCAN+rVV10, which would make the slab a stronger magnet. Its energy includes rev-vdW-DF2's change with spin less the clean slab's, of -0.04 eV. Ti(CH3)Cl* had the program's warning on its electronic state: unconfirmed state. Ti(CH3)* has no spin in r²SCAN+rVV10, which would make the slab a stronger magnet. Its energy includes rev-vdW-DF2's change with spin less the clean slab's, of -0.05 eV. Ti(CH3)* had the program's warning on its electronic state: changed order, unconfirmed state. Cl* has no spin in r²SCAN+rVV10, which would make the slab a stronger magnet. Its energy includes rev-vdW-DF2's change with spin less the clean slab's, of -0.03 eV. Cl* had the program's warning on its electronic state: unconfirmed state. The top has no spin in r²SCAN+rVV10, which would make the slab a stronger magnet. Its energy includes rev-vdW-DF2's change with spin less the clean slab's, of -0.04 eV.", "rev-vdW-DF2": 0.41, "r²SCAN+rVV10": 0.46, "optB88-vdW": 0.4, "RPBE": 0.46}, {"member": "γ-TiAl(110)", "note": "Ti(CH3)Cl* has a moment, but r²SCAN+rVV10 would make the whole slab a magnet. So that method ran without spin, and its energy includes rev-vdW-DF2's change with spin, of -0.01 eV. Ti(CH3)Cl* has a moment in RPBE that differs from rev-vdW-DF2's by over 2 μB, so that energy may include the slab's own magnetism. Ti(CH3)* has a moment, but r²SCAN+rVV10 would make the whole slab a magnet. So that method ran without spin, and its energy includes rev-vdW-DF2's change with spin, of -0.01 eV. Ti(CH3)* has a moment in RPBE that differs from rev-vdW-DF2's by over 2 μB, so that energy may include the slab's own magnetism. The top has a moment, but r²SCAN+rVV10 would make the whole slab a magnet. So that method ran without spin, and its energy includes rev-vdW-DF2's change with spin, of -0.01 eV. The top has a moment in RPBE that differs from rev-vdW-DF2's by over 2 μB, so that energy may include the slab's own magnetism.", "rev-vdW-DF2": 0.96, "r²SCAN+rVV10": 1.11, "optB88-vdW": 0.95, "RPBE": 0.93}]}]}